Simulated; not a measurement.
{"material": "amorphous Ti₀.₆Pr₀.₄O₁.₈ on GaN", "family": "amorphous insulators on GaN and silicon carbide", "design": {"channel": "GaN", "host": "Ti", "guest": "Pr", "share": 0.4, "nitrogen": 0}, "what": "one cell of amorphous Ti₀.₆Pr₀.₄O₁.₈", "formula": "Pr14Ti21O63", "method": "Quenched from the melt with the learned potential PET-MAD, which also gave the vibrations, and relaxed with its cell in r²SCAN (our DFT code). The gap with vibrations is from one snapshot, so its difference from the gap at rest is noisy. A gap is at Γ. It passes over one filled level for every 20 anions, and up to as many empty ones that are spread over fewer than ten atoms. The optical permittivity is from r²SCAN in VASP.", "check_against_measurements": {"summary": "Barriers for holes were compared with 18 photoemission values from three groups, mostly of simple oxides on GaN. A change of insulator within one group's values was 0.63 eV off, against 1.03 eV for predicting no change, but among the metal oxides alone it was hardly better than predicting no change. Barriers for electrons failed the same check (1.6 eV off, no better than no change), and oxynitrides, the interface's own dipole and the other properties are unchecked.", "properties": {"barrier for holes": {"bar": "missed, with an error in a change of 0.63 eV, where 0.5 was allowed and predicting no change gives 1.03", "least_change_taken_as_resolved": "0.65 eV"}}, "failed": {"barrier for electrons": "an error in a change of 1.63 eV, against a bar of 0.50 and 1.60 for predicting no change"}}, "known_limit": "Against 12 measured cases on GaN and SiC, ten of this method's conduction edges were within about 0.8 eV, as often high as low. MgO's was about 3 eV too low, and that of an oxide of Al and Ti 1.5 eV too high. So a change in the barrier for electrons between insulators was no better than predicting none. Where our DFT code holds a lanthanide's 4f shell in the core, it uses pslibrary's PAW files with an added f projector. That projector was set by agreement with VASP, so a repeat in VASP isn't wholly independent.", "caveats": ["The learned potential treated Pr as La. DFT has Pr with its 4f shell in the core, so the edges leave out any 4f levels.", "By our own rule, a cell is partly crystallised if its cations' strongest Bragg peak is over half a perfect crystal's. Glassy ones have 0.15 to 0.4 of it, and some lie between.", "The hybrid's gaps of these glasses can miss those of real films by about 2 eV either way. Silica's is 9.9 eV against a measured 8.9 (Afanas'ev and Stesmans, 2000), and MgO's barriers on GaN are 2.3 eV for holes and 0.1 for electrons, against a measured 1.2 and 2.8 (Supardan and colleagues, 2019)."], "quench_ps": 14.1, "partly_crystallised": false, "density_g_cm3": 4.928, "optical_permittivity_zz": 4.45, "gap_ev": {"r2scan": 3.243, "hse06": 4.407, "dielectric_dependent_pbe0": 4.935, "dielectric_dependent_pbe0_with_vibrations": 4.665}, "cations": {"Pr": {"anions_around": 7.643, "median_bond_angstrom": 2.495}, "Ti": {"anions_around": 5.429, "median_bond_angstrom": 1.915}}, "largest_force_left_ev_angstrom": 0.021, "structure_from_learned_potential": {"lattice_angstrom": [[11.12, 0.0, 0.0], [0.0, 11.12, 0.0], [0.0, 0.0, 11.12]], "sites_fractional": [["O", 0.444, 0.2245, 0.2435], ["Pr", 0.8564, 0.8567, 0.0507], ["Ti", 0.2505, 0.558, 0.2856], ["Pr", 0.2459, 0.6425, 0.9316], ["O", 0.8827, 0.4581, 0.2564], ["O", 0.3401, 0.1282, 0.5083], ["O", 0.3285, 0.4859, 0.794], ["Pr", 0.0994, 0.9995, 0.434], ["Pr", 0.9733, 0.7954, 0.7169], ["Ti", 0.5563, 0.6872, 0.0271], ["O", 0.2432, 0.1143, 0.8359], ["O", 0.592, 0.3562, 0.6932], ["Ti", 0.8127, 0.7328, 0.4463], ["Ti", 0.1663, 0.973, 0.106], ["O", 0.4401, 0.7869, 0.5607], ["O", 0.4227, 0.5843, 0.0275], ["O", 0.2545, 0.3172, 0.6373], ["O", 0.3357, 0.9668, 0.6659], ["Ti", 0.0255, 0.4793, 0.1657], ["O", 0.7913, 0.8271, 0.8233], ["Ti", 0.5724, 0.2141, 0.8155], ["Pr", 0.777, 0.2807, 0.3329], ["O", 0.6964, 0.8493, 0.4774], ["O", 0.0954, 0.4661, 0.854], ["O", 0.3332, 0.7014, 0.2953], ["Ti", 0.8937, 0.5059, 0.6002], ["O", 0.0604, 0.9892, 0.9759], ["O", 0.5171, 0.3493, 0.9017], ["O", 0.5466, 0.1205, 0.9511], ["Ti", 0.1843, 0.4537, 0.7114], ["O", 0.1442, 0.1923, 0.3686], ["O", 0.0475, 0.346, 0.0797], ["Ti", 0.091, 0.7465, 0.1921], ["O", 0.364, 0.7599, 0.7946], ["O", 0.0037, 0.6896, 0.9071], ["O", 0.3884, 0.4739, 0.2708], ["Pr", 0.6042, 0.7407, 0.723], ["O", 0.2144, 0.9123, 0.2755], ["O", 0.8608, 0.5495, 0.7541], ["O", 0.6904, 0.2497, 0.1482], ["O", 0.6336, 0.5189, 0.1848], ["Ti", 0.7581, 0.9937, 0.8023], ["O", 0.7348, 0.1758, 0.7792], ["O", 0.4538, 0.1536, 0.7235], ["O", 0.7601, 0.6769, 0.3061], ["Pr", 0.4131, 0.9749, 0.877], ["O", 0.9934, 0.1874, 0.8379], ["O", 0.1184, 0.1003, 0.6374], ["Pr", 0.5082, 0.9972, 0.5286], ["O", 0.1813, 0.1338, 0.1339], ["O", 0.4609, 0.9392, 0.3233], ["Ti", 0.1344, 0.6473, 0.5014], ["O", 0.1363, 0.8878, 0.7724], ["O", 0.9368, 0.1905, 0.2122], ["O", 0.1346, 0.4077, 0.2773], ["O", 0.9603, 0.6453, 0.5297], ["O", 0.8703, 0.4823, 0.0225], ["O", 0.6105, 0.9581, 0.7274], ["Pr", 0.5684, 0.0694, 0.1759], ["O", 0.5483, 0.8155, 0.9345], ["O", 0.9176, 0.8609, 0.4312], ["O", 0.736, 0.6081, 0.5509], ["O", 0.5881, 0.5845, 0.8616], ["O", 0.2458, 0.5309, 0.4592], ["Ti", 0.281, 0.1528, 0.6624], ["Ti", 0.7843, 0.5756, 0.1632], ["Ti", 0.9513, 0.5413, 0.892], ["Ti", 0.6348, 0.4561, 0.5678], ["O", 0.8999, 0.999, 0.7121], ["Pr", 0.3274, 0.304, 0.4037], ["Ti", 0.4969, 0.4736, 0.7877], ["O", 0.7881, 0.0297, 0.963], ["Pr", 0.9188, 0.2048, 0.6454], ["O", 0.1031, 0.6647, 0.3373], ["Pr", 0.4985, 0.3734, 0.1109], ["O", 0.1669, 0.6176, 0.6723], ["Pr", 0.5308, 0.6375, 0.3463], ["O", 0.6586, 0.0953, 0.4002], ["O", 0.5806, 0.4179, 0.4256], ["Ti", 0.7858, 0.984, 0.3887], ["O", 0.5174, 0.763, 0.1727], ["O", 0.7992, 0.3782, 0.5476], ["O", 0.7305, 0.6865, 0.0513], ["O", 0.3559, 0.9653, 0.0913], ["O", 0.2024, 0.7977, 0.0736], ["O", 0.518, 0.5571, 0.6335], ["Ti", 0.305, 0.8107, 0.6512], ["O", 0.9541, 0.6628, 0.1497], ["O", 0.8934, 0.104, 0.4457], ["O", 0.0266, 0.4156, 0.6211], ["Ti", 0.0912, 0.2384, 0.219], ["Ti", 0.3678, 0.8582, 0.2239], ["Pr", 0.8675, 0.2246, 0.0084], ["O", 0.173, 0.803, 0.5312], ["O", 0.02, 0.8961, 0.1821], ["O", 0.167, 0.5797, 0.1323], ["O", 0.766, 0.9633, 0.2312], ["Ti", 0.0953, 0.0507, 0.8213]]}, "structure_after_r2scan": {"lattice_angstrom": [[11.005, 0.138, 0.139], [0.138, 11.154, -0.367], [0.139, -0.367, 10.957]], "sites_fractional": [["O", 0.4377, 0.21, 0.2492], ["Pr", 0.8588, 0.8629, 0.0418], ["Ti", 0.2606, 0.5562, 0.2776], ["Pr", 0.2358, 0.6713, 0.9008], ["O", 0.8838, 0.4463, 0.2454], ["O", 0.3366, 0.126, 0.5054], ["O", 0.3154, 0.491, 0.7886], ["Pr", 0.0944, 0.9974, 0.4424], ["Pr", 0.9769, 0.791, 0.7168], ["Ti", 0.571, 0.6943, 0.0075], ["O", 0.2412, 0.1158, 0.842], ["O", 0.5827, 0.3637, 0.6985], ["Ti", 0.8122, 0.7296, 0.4478], ["Ti", 0.1696, 0.9609, 0.1112], ["O", 0.4469, 0.7881, 0.5445], ["O", 0.4302, 0.6005, 0.9649], ["O", 0.2444, 0.3163, 0.6361], ["O", 0.3417, 0.9743, 0.6632], ["Ti", 0.0395, 0.4647, 0.1702], ["O", 0.789, 0.8331, 0.8171], ["Ti", 0.5689, 0.2332, 0.8154], ["Pr", 0.7757, 0.274, 0.3494], ["O", 0.6943, 0.854, 0.4787], ["O", 0.0818, 0.4883, 0.8673], ["O", 0.3303, 0.702, 0.303], ["Ti", 0.8906, 0.5092, 0.6092], ["O", 0.0618, 0.9775, 0.9792], ["O", 0.5199, 0.3722, 0.9115], ["O", 0.536, 0.1492, 0.961], ["Ti", 0.1731, 0.4565, 0.7166], ["O", 0.1307, 0.1913, 0.3746], ["O", 0.0475, 0.3309, 0.0778], ["Ti", 0.0869, 0.7236, 0.1792], ["O", 0.3808, 0.7741, 0.7839], ["O", 0.0015, 0.7198, 0.915], ["O", 0.3995, 0.4703, 0.2697], ["Pr", 0.6046, 0.7508, 0.7142], ["O", 0.2198, 0.9282, 0.2782], ["O", 0.8723, 0.5763, 0.7624], ["O", 0.6859, 0.2425, 0.1635], ["O", 0.632, 0.5125, 0.1731], ["Ti", 0.7582, 0.998, 0.8045], ["O", 0.7345, 0.1853, 0.7875], ["O", 0.45, 0.1644, 0.7255], ["O", 0.7647, 0.6674, 0.3051], ["Pr", 0.4209, 0.9917, 0.8735], ["O", 0.9927, 0.1821, 0.8504], ["O", 0.1177, 0.0972, 0.6426], ["Pr", 0.5099, 0.9967, 0.5237], ["O", 0.1849, 0.1228, 0.1331], ["O", 0.469, 0.9329, 0.3157], ["Ti", 0.1329, 0.6461, 0.4971], ["O", 0.1543, 0.8772, 0.771], ["O", 0.9326, 0.1815, 0.2127], ["O", 0.1479, 0.3963, 0.2763], ["O", 0.9563, 0.6414, 0.5291], ["O", 0.8412, 0.46, 0.0007], ["O", 0.6078, 0.9695, 0.7291], ["Pr", 0.5729, 0.0591, 0.1755], ["O", 0.5634, 0.8338, 0.9418], ["O", 0.918, 0.8566, 0.4345], ["O", 0.7285, 0.6159, 0.5561], ["O", 0.6233, 0.5988, 0.8512], ["O", 0.2463, 0.5302, 0.4563], ["Ti", 0.2802, 0.1568, 0.6628], ["Ti", 0.7831, 0.558, 0.1506], ["Ti", 0.9396, 0.566, 0.9162], ["Ti", 0.6241, 0.4624, 0.5783], ["O", 0.904, 0.9973, 0.713], ["Pr", 0.3141, 0.302, 0.4037], ["Ti", 0.492, 0.5036, 0.8164], ["O", 0.7781, 0.0356, 0.9698], ["Pr", 0.9167, 0.207, 0.6572], ["O", 0.0924, 0.6515, 0.3276], ["Pr", 0.5075, 0.3476, 0.1188], ["O", 0.1505, 0.6183, 0.6725], ["Pr", 0.5338, 0.6346, 0.3454], ["O", 0.6583, 0.0968, 0.4033], ["O", 0.5856, 0.4206, 0.4265], ["Ti", 0.7866, 0.9791, 0.392], ["O", 0.511, 0.7432, 0.1651], ["O", 0.7938, 0.381, 0.5607], ["O", 0.7445, 0.685, 0.0502], ["O", 0.3575, 0.9505, 0.0834], ["O", 0.2143, 0.7834, 0.0862], ["O", 0.506, 0.5665, 0.6484], ["Ti", 0.3094, 0.8208, 0.6446], ["O", 0.9659, 0.622, 0.1142], ["O", 0.8911, 0.1021, 0.4547], ["O", 0.0173, 0.4077, 0.6306], ["Ti", 0.088, 0.2273, 0.2212], ["Ti", 0.3697, 0.8503, 0.2196], ["Pr", 0.8589, 0.2365, 0.017], ["O", 0.1726, 0.8014, 0.5291], ["O", 0.0204, 0.874, 0.1841], ["O", 0.1863, 0.5629, 0.1252], ["O", 0.7665, 0.9512, 0.2321], ["Ti", 0.0968, 0.0483, 0.8275]]}, "run_times": ["r²SCAN and HSE06 on the channel's crystal in our DFT code (4 atoms): 11 s on 16 vCPUs (Intel Xeon).", "melt, quench and vibrations of the glass with PET-MAD, 6 runs (98 atoms): 2,115 to 2,864 s each on 4 vCPUs (AMD EPYC).", "r²SCAN relaxation of the glass in our DFT code, 6 runs (98 atoms): 189 to 895 s each on 16 vCPUs (AMD EPYC).", "levels of the glass in our DFT code, once with HSE06 and twice with dielectric-dependent PBE0, 6 runs (98 atoms): 251 to 770 s each on 16 vCPUs (AMD EPYC, Intel Xeon).", "melt and quench of the insulator on the channel with PET-MAD, 10 runs (275 atoms): 1,199 to 3,864 s each on 16 vCPUs (AMD EPYC).", "r²SCAN relaxation of the stack in our DFT code, 10 runs (365 atoms): 576 to 1,372 s each on 16 vCPUs (AMD EPYC, Intel Xeon)."]}